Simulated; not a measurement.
{"formula": "AuSe", "space_group": "C2/m", "property": "shifts of the vibrations at Γ with pressure", "method": {"name": "harmonic modes at Γ, from force constants by displacements in r²SCAN+rVV10, in cells with 2% less and more volume, with the shape and atoms relaxed", "program": "The DFT code, with our own scripts for the modes and their slopes", "known_error": "In our only test on a metal, Sb, the slope was nearly twice the measured one, while in 14 insulators without moments, half of 62 measured slopes, all under 10 cm⁻¹ per GPa, were met within 0.4."}, "notes": ["A Grüneisen parameter is −d ln ν/d ln V, and a slope is that times the frequency over the bulk modulus, both at zero pressure and 0 K.", "In our tests, two codes' Grüneisen parameters differed by up to 0.15 for lines above 170 cm⁻¹, and mostly by up to 0.4 for those from 90 to 150, and none under 90 was compared. For a line near 90 cm⁻¹ that pressure softens fast, they were −5.9 and −4.4.", "In our tests on 20 non-magnetic metals in r²SCAN, 1.5 times the k-points along each axis changed the highest line's Grüneisen parameter by 3% or less in 18, and by 10 and 14% in the other two.", "The cell's angles change too, so the axes' changes needn't add up to the volume's.", "The k-points can move a metal's low modes far: in our tests a denser mesh raised one by half in one metal, and made a large imaginary one real in another.", "The values leave out spin–orbit coupling."], "caution": "Some of these results are doubtful; see the notes after them.", "values": {"highest_mode_slope_cm-1_per_GPa": -0.8, "highest_mode_gruneisen_parameter": -0.09, "least_gruneisen_parameter_of_modes_from_50_cm-1": -0.8, "modes": [{"frequency_cm-1": 54, "symmetry": "Bu", "allowed_in": "infrared", "gruneisen_parameter": 0.9, "slope_cm-1_per_GPa": 1.8, "kinetic_energy_and_motion": "Au 88%"}, {"frequency_cm-1": 63, "symmetry": "Au", "allowed_in": "infrared", "gruneisen_parameter": -0.8, "slope_cm-1_per_GPa": -2.1, "kinetic_energy_and_motion": "Au 87%"}, {"frequency_cm-1": 103, "symmetry": "Bu", "allowed_in": "infrared", "gruneisen_parameter": -0.1, "slope_cm-1_per_GPa": -0.6, "kinetic_energy_and_motion": "Au 89%"}, {"frequency_cm-1": 167, "symmetry": "Bg", "allowed_in": "Raman", "gruneisen_parameter": -0.2, "slope_cm-1_per_GPa": -1.6, "kinetic_energy_and_motion": "Se 100%"}, {"frequency_cm-1": 171, "symmetry": "Ag", "allowed_in": "Raman", "gruneisen_parameter": -0.44, "slope_cm-1_per_GPa": -2.9, "kinetic_energy_and_motion": "Se 100%"}, {"frequency_cm-1": 208, "symmetry": "Ag", "allowed_in": "Raman", "gruneisen_parameter": 0.17, "slope_cm-1_per_GPa": 1.4, "kinetic_energy_and_motion": "Se 100%"}, {"frequency_cm-1": 219, "symmetry": "Bu", "allowed_in": "infrared", "gruneisen_parameter": -0.16, "slope_cm-1_per_GPa": -1.4, "kinetic_energy_and_motion": "Se 58%, Au 42%; stretches Au–Se"}, {"frequency_cm-1": 220, "symmetry": "Au", "allowed_in": "infrared", "gruneisen_parameter": -0.02, "slope_cm-1_per_GPa": -0.2, "kinetic_energy_and_motion": "Se 59%, Au 41%; stretches Au–Se"}, {"frequency_cm-1": 227, "symmetry": "Bu", "allowed_in": "infrared", "gruneisen_parameter": -0.09, "slope_cm-1_per_GPa": -0.8, "kinetic_energy_and_motion": "Se 62%, Au 38%; stretches Au–Se"}], "bulk_modulus_GPa": 26, "percent_change_of_axes_for_1_percent_of_volume": {"a": 0.87, "b": 0.01, "c": -0.01}}, "structure": {"cell": {"a": 8.332, "b": 3.685, "c": 6.345, "beta": 105.82}, "sites": [["Au", "2a", 0, 0, 0], ["Au", "2d", 0, 0.5, 0.5], ["Se", "4i", 0.1594, 0, 0.7312]], "relaxed_in": "r²SCAN+rVV10", "starting_structure": "a measured one from the Crystallography Open Database"}, "ground_state": {"method": "r²SCAN+rVV10", "program": "dft", "energy_above_hull_meV_per_atom": 0, "magnetic_order": "none"}, "notes_on_the_results": {"notes": ["If it's really a metal, free electrons largely hide the infrared lines.", "A separate calculation of its harmonic spectrum, by frozen waves, found no imaginary mode at its own wavevectors.", "The remaining notes are on the crystal's structure and ground state.", "The ground state's bands, in r²SCAN+rVV10, touch or overlap only slightly, and that functional can close a real gap."]}, "run_times": {"this_property": ["r²SCAN+rVV10 relaxation in a fixed cell, 9 runs (4 atoms, 2,400 k-points): from 16 s (1 step) to 27 s (3 steps) on 16 vCPUs (AMD EPYC), summing to 3.1 min.", "r²SCAN+rVV10 finite-difference Γ-point phonons with their ground state, 3 runs (4 atoms, 2,304 k-points): 3.9 to 4.7 min each on 16 vCPUs (AMD EPYC), summing to 13 min.", "Together these used 4.2 vCPU-hours."]}}